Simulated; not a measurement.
{"formula": "C16H20Gd2O20S2", "space_group": "P-1", "property": "magnetic ordering temperature, exchange couplings and magnons", "method": {"name": "r²SCAN+rVV10 fit to collinear orders' energies, with a classical Monte Carlo", "program": "The DFT code and UppASD 6.0.2", "known_error": "Our tests had too few crystals with such spins to give its error."}, "notes": ["These values belong to the calculated collinear order, which may well not be the real one, and another order would have others.", "The couplings are from the energies of collinear orders, with the relaxed crystal held. 18 runs were made, in cells of up to 120 atoms. The k-meshes have 12 to 18 points.", "The model leaves out anisotropy, which can hold a collinear order against a small gain.", "The Curie–Weiss temperature is much rougher than an ordering temperature, and can have the wrong sign where couplings compete.", "A coupling's neighbours are the number of such pairs that an atom of its first site has, on average.", "With the same couplings, quantum spins S would have mean-field and Curie–Weiss temperatures (S + 1)/S times as large as these classical ones.", "The model leaves out the spins' dipolar energy, which matters where they order at a few kelvin.", "The remaining notes are on the crystal's structure and ground state.", "The gap in r²SCAN+rVV10 is typically 20 to 30% too narrow, by our tests.", "r²SCAN+rVV10 can choose the wrong magnetic order, or give one to a crystal that really has none."], "caution": "Some of these results are doubtful; see the notes after them.", "structure": {"cell": {"a": 7.654, "b": 8.547, "c": 10.277, "alpha": 71.01, "beta": 87.17, "gamma": 68.71}, "sites": [["Gd", "2i", 0.1697, 0.2243, 0.1084], ["H", "2i", 0.2212, 0.2408, 0.6343], ["H", "2i", 0.2581, 0.8314, 0.4022], ["H", "2i", 0.2687, 0.3361, 0.3848], ["H", "2i", 0.2871, 0.6328, 0.2696], ["H", "2i", 0.2561, 0.5518, 0.0697], ["H", "2i", 0.3003, 0.0399, 0.4262], ["H", "2i", 0.4495, 0.3885, 0.1329], ["H", "2i", 0.4319, 0.8799, 0.9722], ["H", "2i", 0.425, 0.0525, 0.8605], ["H", "2i", 0.4685, 0.0769, 0.344], ["C", "2i", 0.0883, 0.9158, 0.0324], ["C", "2i", 0.1765, 0.417, 0.8079], ["C", "2i", 0.2081, 0.4841, 0.6593], ["C", "2i", 0.2171, 0.6524, 0.5924], ["C", "2i", 0.2292, 0.3706, 0.5832], ["C", "2i", 0.2463, 0.7041, 0.4529], ["C", "2i", 0.2552, 0.424, 0.4433], ["C", "2i", 0.2641, 0.5905, 0.3782], ["O", "2i", 0.0212, 0.8803, 0.7153], ["O", "2i", 0.0578, 0.5148, 0.8657], ["O", "2i", 0.0877, 0.7738, 0.0223], ["O", "2i", 0.2177, 0.935, 0.0887], ["O", "2i", 0.2674, 0.2555, 0.8752], ["O", "2i", 0.2936, 0.9233, 0.6023], ["O", "2i", 0.3173, 0.4224, 0.102], ["O", "2i", 0.3394, 0.0847, 0.3338], ["O", "2i", 0.3339, 0.6739, 0.8144], ["O", "2i", 0.5101, 0.0768, 0.111], ["S", "2i", 0.2175, 0.7924, 0.6879]], "relaxed_in": "r²SCAN+rVV10", "starting_structure": "a measured one from the Crystallography Open Database"}, "values": {"curie_temperature_K": null, "mean_field_temperature_K": null, "curie_weiss_temperature_K": 0.036, "model_keeps_the_order": false, "magnon_bandwidth_meV": null, "mean_spins_with_what_they_induce_μB": {"Gd": 7.0}, "chief_couplings": [{"pair": "Gd–Gd", "distance_Å": 4.33, "neighbours": 1, "J_meV": 0.04}, {"pair": "Gd–Gd", "distance_Å": 5.97, "neighbours": 1, "J_meV": 0.0}, {"pair": "Gd–Gd", "distance_Å": 6.31, "neighbours": 1, "J_meV": -0.03}, {"pair": "Gd–Gd", "distance_Å": 7.65, "neighbours": 2, "J_meV": 0.0}, {"pair": "Gd–Gd", "distance_Å": 8.44, "neighbours": 1, "J_meV": 0.0}, {"pair": "Gd–Gd", "distance_Å": 8.55, "neighbours": 2, "J_meV": 0.0}]}, "ground_state": {"method": "r²SCAN+rVV10", "program": "dft", "energy_above_hull_meV_per_atom": 116, "magnetic_order": "ferromagnetic", "kind_of_order_is_decided_in_this_method": false}, "notes_on_the_results": {"notes": ["They are fitted to E = −Σ J e·e over pairs of unit vectors, so a positive J favours parallel spins. There are 7 couplings, out to 8.5 Å, which take in those of longer bonds. Of the couplings, 1 is too small to tell from none, and taken as none. The fit misses the energies by 0.00 meV per spin, where those energies span 0.07 meV per spin.", "All of one atom's couplings add up to: Gd +0.01 meV.", "Cooled in UppASD, the model ends in another collinear order, 0.03 meV per spin below this order. That gain is 86.0% of the cooled state's energy. In that state the Gd–Gd pairs at 6.31 Å that are parallel in this order have a mean cosine of −1.00, and the Gd–Gd pairs at 7.65 Å that are parallel in this order have a mean cosine of −1.00.", "In a classical Monte Carlo (UppASD) the cooled state orders at 0.05 K, against 0.26 K in mean field. Since that state isn't the collinear order that was calculated, neither of its temperatures is given as a value. In one direction its order has next to no stiffness, since its layers or chains are hardly coupled or since couplings cancel, and a lone layer or chain of such spins never quite orders. So the Monte Carlo's figure is only an estimate: the temperature at which the order spreads across the finite sample that was simulated, or across one of its layers. Whether and where the real crystal orders would depend on its anisotropy and on quantum fluctuations, which are left out.", "The remaining notes are on the crystal's structure and ground state.", "Its volume ends 5% smaller than in the measured structure from which it began. The calculation leaves out thermal and zero-point expansion.", "The magnetic order is undecided, since the lowest states are too close to rank with confidence."]}, "run_times": {"this_property": ["r²SCAN+rVV10 single point, 18 runs (spin-polarised): from 19 s (60 atoms, 18 k-points) to 39 s (120 atoms, 12 k-points) on 16 vCPUs (AMD EPYC), summing to 9.7 min.", "UppASD, classical Heisenberg Monte Carlo temperature scan with the model's ground state (2 spins and 8 couplings per cell, supercells of some thousands of spins): 29 s on 16 vCPUs (AMD EPYC).", "Together these used 2.7 vCPU-hours."]}}